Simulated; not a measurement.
{"formula": "WMoCr", "space_group": "P3m1", "property": "plasma frequency and Fermi velocity", "method": {"name": "r²SCAN", "program": "The DFT code and BoltzTraP2 26.3.1", "known_error": "In our tests on 28 metals, its plasma frequencies missed the measured ones by 13% in the median and were mostly too high, most of all in the magnets Fe and FeSn, at 1.7 and 2.6 times the measured."}, "notes": ["BoltzTraP2 interpolated the bands from 1676 irreducible k-points. The sums over the Fermi surface are at 300 K, without spin–orbit coupling. The plasma frequency is Drude's, unscreened. All electrons are taken to have one mean free path λ, which isn't calculated. Correlations that make electrons heavier are left out.", "These are the figures of the magnetic order that is given, and can change much with that order.", "The remaining notes are on the crystal's structure and ground state.", "r²SCAN puts the magnetic metals Cr, Fe and Co too low in energy beside many of their compounds, so one that has been made can seem unstable, most of all where that element is among its competing phases."], "caution": "The crystal's structure or ground state is in some doubt; see the notes after the results.", "values": {"plasma_frequency_eV": 5.89, "rms_fermi_velocity_1e5_m_per_s": 6.65, "resistivity_times_mean_free_path_1e-16_ohm_m2": 9.9, "lowest_plasma_frequency_eV": 5.79, "highest_plasma_frequency_eV": 6.09, "resistivity_times_mean_free_path_along_best_axis_1e-16_ohm_m2": 9.22, "resistivity_times_mean_free_path_along_worst_axis_1e-16_ohm_m2": 10.3, "spin_polarisation_of_current_percent": -30}, "structure": {"cell": {"a": 4.33, "c": 5.32}, "sites": [["W", "1a", 0, 0, 0], ["W", "1b", "1/3", "2/3", 0.3237], ["Mo", "1a", 0, 0, 0.4996], ["Mo", "1c", "2/3", "1/3", 0.6719], ["Cr", "1b", "1/3", "2/3", 0.8355], ["Cr", "1c", "2/3", "1/3", 0.161]], "relaxed_in": "r²SCAN", "starting_structure": "a calculated one from the Alexandria database"}, "ground_state": {"method": "r²SCAN", "program": "dft", "energy_above_hull_meV_per_atom": 143, "magnetic_order": "ferromagnetic"}, "notes_on_the_results": {"notes": ["The plasma frequency is 5.79 eV in the ab plane and 6.09 along c, with a root mean square of 5.89.", "The resistivity times λ is 10.3 × 10⁻¹⁶ Ω m² in the ab plane and 9.22 along c, with a harmonic mean of 9.90.", "The mean plasma frequency is 3.49 eV for the majority spin and 4.75 eV for the minority spin, which add in squares. In these sums the two spins have 0.19 and 0.24 states per eV and atom, with root-mean-square velocities of 5.97 and 7.13 × 10⁵ m/s. With one relaxation time, the current's spin polarisation is 30%, in favour of the minority spin.", "The remaining notes are on the crystal's structure and ground state.", "DFT often gives a metal weak moments that the real one lacks, so this one's may not be real."]}, "run_times": {"this_property": ["r²SCAN single point with band energies, 8 runs (6 atoms, 1,152 k-points, spin-polarised): from 15 s (bands at 101 k-points) to 37 s (bands at 838 k-points) on 16 vCPUs, summing to 3.7 min.", "BoltzTraP2, band interpolation and Boltzmann transport, 4 runs (6 atoms, 12 bands): from 16 s (238 irreducible k-points) to 24 s (1,676 irreducible k-points) on 4 vCPUs (AMD EPYC), summing to 80 s.", "Together these used 64 vCPU-minutes."]}}